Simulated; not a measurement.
{"formula": "MgZn7O8", "space_group": "P3m1", "property": "point defect", "of": {"defect": "Mg on Zn's site", "site": ["Zn", "1b", "1/3", "2/3", 0.4987]}, "method": {"name": "HSE06 supercell at one k-point, with the atoms held where r²SCAN left them after a search in PBEsol, and corrected for its size", "program": "VASP 6.6.1, with our DFT code for the band gap and the permittivities, and pydefect 0.10.1 for the correction", "known_error": "This sort of defect wasn't checked systematically, but donors' levels deeper than 0.1 eV were 0.3 eV from measured ones on average, and anion vacancies' 0.5 eV."}, "notes": ["VASP then ran HSE06 on one of the defect's structures and on the perfect cell, with the atoms held. Those are the states that were stable in r²SCAN or might become so, and the hybrid hasn't tested any other charge. The valence-band top is the perfect cell's highest level, moved by r²SCAN's step from its k-point to the true top, and the gap of 2.8 eV is HSE06's by our DFT code.", "An electron that might trap itself beside it wasn't sought. Only the nearest neighbours are listed, so longer bonds may be left out.", "The remaining notes are on the crystal's structure and ground state.", "The gap of an oxide of Zn, Cd, In or tetravalent Sn in r²SCAN is often half the real one."], "caution": "Some of these results are doubtful; see the notes after them.", "values": {"host_band_gap_eV": 2.82, "stable_charges": [0], "transition_levels": []}, "structure": {"cell": {"a": 6.478, "c": 5.199}, "sites": [["Mg", "1a", 0, 0, 0], ["Zn", "1b", "1/3", "2/3", 0.4987], ["Zn", "3d", 0.5007, 0.4993, 0.998], ["Zn", "3d", 0.8332, 0.1668, 0.5005], ["O", "1a", 0, 0, 0.3792], ["O", "1b", "1/3", "2/3", 0.8799], ["O", "3d", 0.5001, 0.4999, 0.3796], ["O", "3d", 0.8342, 0.1658, 0.8809]], "relaxed_in": "r²SCAN", "starting_structure": "a calculated one from the Materials Project"}, "ground_state": {"method": "r²SCAN", "program": "our DFT code", "energy_above_hull_meV_per_atom": 12, "magnetic_order": "none"}, "notes_on_the_results": {"notes": ["Charges from +2 to −2 were calculated, in a supercell of 96 atoms whose images lie 10.4 Å apart. There, at one mean-value k-point, away from Γ, VASP relaxed 17 defect structures with PBEsol, and then, with r²SCAN, the best at each charge that the defect held. A relaxation stops, often at its first step in the second functional, once it is predicted to gain under 4 meV more in the first or 8 meV in the second, and that gain is counted. One that runs out of steps may have up to 50 meV left. The size correction (after Kumagai and Oba) uses a static permittivity of 8.2 to 9.1 by axis. Of three sites it is on the one that is lowest at a charge of 0, by 0.01 and 0.02 eV in PBEsol. Its other charges were started only there, and on another site its levels may differ.", "The defect is neutral at every Fermi level, with no level found in the gap. No positive state was found to be stable in the gap. No negative state was found to be stable in the gap.", "Counting from the valence-band top, the study from r²SCAN's energies, in the same gap, has no level in the gap.", "At a charge of 0, it has 4 O at 1.97 Å, where Zn had 4 O at 1.97 Å.", "HSE06 often makes so wide a gap too narrow, by a few tenths of an eV or, in the widest, by over 2 eV, so levels may lie further from one edge or both than is given, and one just inside the true gap may be missed."]}, "run_times": {"this_property": ["Our DFT code, r²SCAN single point (16 atoms, 60 k-points): 10 s on 4 vCPUs (Intel Xeon 6975P-C).", "Our DFT code, HSE06 single point (16 atoms, 60 k-points): 25 s on 16 vCPUs (AMD EPYC).", "Our DFT code, r²SCAN single point with band energies (16 atoms, 150 k-points, bands at 4 k-points): 10 s on 4 vCPUs (AMD EPYC).", "Our DFT code, r²SCAN DFPT Γ-point phonons, permittivity and Born charges with their ground state (16 atoms, 150 k-points, further k-points of its own for the field's response): 1.8 min on 16 vCPUs (Intel Xeon).", "pydefect, finite-size charge corrections, 14 runs: 2 to 3 s each on 4 vCPUs (AMD EPYC), summing to 32 s.", "Its runs, timed or not, include those on the perfect crystal, and the semilocal search for the defect's structures."]}}